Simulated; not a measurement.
{"formula": "Ag3HfF9", "space_group": "Cc", "property": "relaxed structure and formation energy", "method": {"name": "r²SCAN", "program": "dft", "known_error": "On oxides and halides in our tests, it missed measured formation enthalpies by 0.07 eV per atom and volumes by 1% on average. Its competing phases and elements may have used any of our builds. Put on one zero, their energies agreed within 0.13 meV per atom in nine of ten, but about one magnetic run in fifty ended in another state."}, "notes": ["DFT took every step of the relaxation. No distortion of lower symmetry was looked for, except any that an order of spins or orbitals brings, so the crystal may be unstable against one.", "The values with spin–orbit coupling rest on a further run, with no atom moved and the spins started along c. All the others leave it out.", "The hull is built from a list of measured and predicted phases of these elements, in the same method. Most of those were relaxed by a learned potential and then loosely by DFT, which in a few left the potential's cell as it was.", "In our tests the cohesive energies of 22 transition metals missed by 0.4 eV per atom on average, and a compound carries its elements' errors in proportion.", "A label such as Ag1 counts that element's sites, in the structure's order.", "The formation energy is relative to fcc Ag, hcp Hf and F₂ molecules.", "Our list of phases has no other structure of this formula, so none was compared.", "r²SCAN can choose the wrong magnetic order, or give one to a crystal that really has none."], "caution": "Some of these results are doubtful; see the notes after them.", "structure": {"cell": {"a": 13.188, "b": 5.406, "c": 10.708, "beta": 109.9}, "sites": [["Ag", "4a", 0, 0.0096, 0], ["Ag", "4a", 0.0125, 0.4946, 0.263], ["Ag", "4a", 0.3043, -0.0379, 0.9029], ["Hf", "4a", 0.2233, 0.5031, 0.113], ["F", "4a", 0.0775, 0.6685, 0.1334], ["F", "4a", 0.1064, 0.3201, -0.058], ["F", "4a", 0.1809, 0.2293, 0.46], ["F", "4a", 0.2639, 0.1873, 0.7164], ["F", "4a", 0.154, 0.2414, 0.1895], ["F", "4a", 0.354, 0.3709, 0.2633], ["F", "4a", 0.4126, 0.1796, 0.5902], ["F", "4a", 0.3137, 0.3758, 0.011], ["F", "4a", 0.4434, 0.1555, 0.8915]], "relaxed_in": "r²SCAN", "before_relaxation": {"source": "a calculated one from the Alexandria database", "space_group": "Cc", "cell": {"a": 16.038, "b": 6.206, "c": 11.868, "beta": 124.5}, "sites": [["Ag", "4a", 0, 0.0195, 0], ["Ag", "4a", 0.0204, 0.4196, 0.2792], ["Ag", "4a", 0.2997, 0.144, 0.9166], ["Hf", "4a", 0.2032, 0.3585, 0.1553], ["F", "4a", 0.0559, 0.3423, 0.1097], ["F", "4a", 0.1492, 0.1019, 0.0264], ["F", "4a", 0.167, 0.4855, 0.4855], ["F", "4a", 0.2017, 0.3614, 0.7389], ["F", "4a", 0.2224, 0.1482, 0.3004], ["F", "4a", 0.3485, 0.3441, 0.2465], ["F", "4a", 0.3791, 0.0356, 0.5948], ["F", "4a", 0.3823, 0.4257, 0.0206], ["F", "4a", 0.4696, 0.2238, 0.895]]}}, "values": {"formation_energy_eV_per_atom": -2.319, "energy_above_hull_meV_per_atom": 56, "cohesive_energy_eV_per_atom": 4.08, "band_gap_eV": 0.47, "gap_is_direct": false, "least_direct_gap_eV": 0.56, "density_g_per_cm3": 6.23, "volume_Å3_per_atom": 13.81, "magnetic_order": "antiferromagnetic", "kind_of_order_is_decided_in_this_method": true, "net_moment_μB_per_formula_unit": 0.0, "formation_energy_with_spin_orbit_eV_per_atom": -2.318, "band_gap_with_spin_orbit_eV": 0.41, "dimensions_of_bonding": 3, "is_polar": true, "nearest_neighbours_Å": {"Hf–F": 1.98, "Ag–F": 2.06}, "neighbours": {"Ag1": "8 F at 2.23 to 2.87 Å", "Ag2": "7 F (4 at 2.06 to 2.14 and 3 at 2.64 to 2.92 Å) [1 more F at 3.29 Å]", "Ag3": "7 F at 2.15 to 2.70 Å", "Hf": "7 F at 1.98 to 2.20 Å", "F1 and F2": "2 Ag (1 at 2.09 to 2.14 and 1 at 2.34 to 2.40 Å) and 1 Hf at 2.19 to 2.20 Å", "F3": "1 Hf at 2.11 Å and 3 Ag (1 at 2.18 and 2 at 2.87 Å)", "F4": "1 Hf at 1.98 Å and 1 Ag at 2.24 Å (Hf–F–Ag 154°)", "F5 and F6": "1 Hf at 2.00 to 2.05 Å and 3 Ag at 2.56 to 2.92 Å", "F7": "3 Ag (1 at 2.09, 1 at 2.17 and 1 at 2.42 Å)", "F8": "1 Hf at 1.99 Å and 2 Ag at 2.50 and 2.60 Å", "F9": "3 Ag (1 at 2.06, 1 at 2.15 and 1 at 2.23 Å)"}, "shortest_distances_of_other_pairs_Å": {"Ag–Ag": 3.45, "Ag–Hf": 3.65}, "lowest_mixture_of_other_formulas": [{"formula": "Ag7Hf6F31", "space_group": "R-3", "share_of_atoms": 0.483, "formation_energy_eV_per_atom": -3.18, "structure_is_by_analogy": true}, {"formula": "AgF2", "space_group": "Pbca", "share_of_atoms": 0.462, "formation_energy_eV_per_atom": -1.328, "structure_is_from": "the Materials Project"}, {"formula": "HfF4", "space_group": "P4_2/m", "share_of_atoms": 0.055, "formation_energy_eV_per_atom": -4.076, "structure_is_by_analogy": true}], "energy_above_that_mixture_meV_per_atom": 56}, "notes_on_the_results": {"notes": ["The crystal's relaxation moved far from the starting structure.", "Through its 8 F, Ag1 shares edges with 5 Ag and 2 Hf, and corners with 3 Ag and 2 Hf. Through its 7 F, Ag2 shares edges with 5 Ag and 2 Hf, and corners with 2 Ag and 1 Hf. Through its 7 F, Ag3 shares edges with 4 Ag and 1 Hf, and corners with 3 Ag and 3 Hf. Through its 7 F, Hf shares edges with 5 Ag, and corners with 6 Ag.", "Started from a learned potential's guess instead, DFT ends with 26 of the 26 atoms over 0.15 Å from the places that are given, by up to 1.48 Å for F, in a cell that is strained by up to 12%, and with other spins. That is 261 meV higher for all 26 atoms together, or 10 meV per atom.", "The HfF₄ in the mixture lies 6 meV per atom below a measured form, which is in space group C2/c (COD 1539700).", "Against the structure on which the magnetic orders were first compared, the lowest one's relaxation strains the crystal by up to 1.2% and shifts atoms by up to 0.13 Å.", "The band gap is indirect, from the zone-boundary point k = (0.5, 0.5, −0.5) to the zone-boundary point k = (0, 0, 0.5). The least direct gap lies at the zone-boundary point k = (0.5, 0.5, −0.5). Here k is in the reciprocal axes of the conventional cell.", "Without a U, the gap in r²SCAN of a compound with moments on an open d shell can be several times too narrow."]}, "run_times": {"relaxation_and_ground_state": ["The learned potential PET-MAD, first guess at the structure, which DFT may not use (26 atoms): 22 s on 4 vCPUs (AMD EPYC).", "r²SCAN single point, 8 runs (spin-polarised): from 52 s (26 atoms, 30 k-points) to 18 min (52 atoms, 50 k-points, light settings) on 16 vCPUs (AMD EPYC), summing to 34 min.", "r²SCAN relaxation, 19 runs: from 15 s (26 atoms, 30 k-points, spin-polarised, 2 steps) to 3.4 min (26 atoms, 98 k-points, spin-polarised, 17 steps) on 16 vCPUs (AMD EPYC), summing to 28 min.", "r²SCAN single point, 48 runs: from 12 s (26 atoms, 72 k-points, light settings) to 84 s (52 atoms, 50 k-points, spin-polarised, light settings) on 16 vCPUs (AMD EPYC), summing to 29 min.", "r²SCAN single point with band energies, 3 runs (26 atoms, spin-polarised): from 31 s (36 k-points, bands at 17 k-points) to 2.8 min (120 k-points, bands at 247 k-points) on 16 vCPUs (AMD EPYC), summing to 5.0 min.", "r²SCAN+SOC single point with band energies (26 atoms, 36 k-points, bands at 17 k-points): 65 s on 16 vCPUs (AMD EPYC).", "Together these used 26 vCPU-hours."]}}